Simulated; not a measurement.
{"formula": "IrV3O9", "space_group": "C2/c", "property": "surface energy and band edges", "of": {"face": "(0 0 1)", "terminations": ["half a plane of IrO, with O at 0.73 Å beneath it as cut", "half a plane of IrO, with O at 0.73 Å beneath it as cut"]}, "method": {"name": "r²SCAN+U (U = 1 eV on V) on a slab, with HSE06 for the band edges that are marked so", "program": "dft", "known_error": "In our tests on ten faces, ionisation energies were on average 0.4 eV off in HSE06 and 0.8 in r²SCAN, and up to 1.1 and 1.7 too low (MgO), and seven faces' affinities 0.3 and 0.4 eV off on average, and up to 0.9 and 1.2; the surface energy is untested. No slab in those tests had a U."}, "notes": ["The band edges are the crystal's own, and leave out the face's states in the gap, which either side may hold.", "The cut leaves half of one plane on each side, and a face that ends in a whole plane can have very different values.", "The cut breaks 6.1 Ir–O (1.98 to 1.99 Å) and 2.0 V–O (1.76 Å) bonds per nm², for the two new faces together.", "The slab's two sides end in the same planes, but their atoms may lie differently, so its energy and stress are their means, and any pair of numbers has one for each.", "With a U, the d or f electrons at a face may have several states, and no other was sought.", "The slab is bare and stoichiometric. A learned potential (PET-OMat) chose its cut and starting positions, from which r²SCAN+U relaxed it, with its middle held. A reconstruction may have been missed.", "The values leave out spin–orbit coupling.", "The remaining notes are on the crystal's structure and ground state.", "In our tests on oxides, the gap in r²SCAN with a U missed measured ones by 0.5 eV on average, and was about as often too wide as too narrow."], "caution": "Some of these results are doubtful; see the notes after them.", "values": {"mean_surface_energy_J_per_m2": 0.97, "ionisation_energy_eV": [6.56, 6.76], "electron_affinity_eV": [5.77, 5.97], "ionisation_energy_hse06_eV": [6.81, 7.46], "electron_affinity_hse06_eV": [5.16, 5.8], "empty_surface_states_below_conduction_bottom_eV": 0.57, "mean_tensile_surface_stress_averaged_over_directions_N_per_m": 0.4, "outer_atoms_move_out_from_slab_middle_A": [{"Ir": -0.9, "O": -0.56}, {"Ir": -0.72, "O": -0.32}]}, "structure": {"cell": {"a": 14.066, "b": 6.984, "c": 10.05, "beta": 125.99}, "sites": [["Ir", "4c", 0.25, 0.25, 0], ["V", "4e", 0, 0.4751, 0.25], ["V", "8f", 0.1223, 0.1002, 0.1815], ["O", "4a", 0, 0, 0], ["O", "8f", 0.0734, 0.3271, 0.1958], ["O", "8f", 0.1023, 0.3916, 0.9099], ["O", "8f", 0.1619, 0.0391, 0.8421], ["O", "8f", 0.2319, 0.1254, 0.1618]], "relaxed_in": "r²SCAN+U (U = 1 eV on V)", "starting_structure": "a calculated one from the Alexandria database", "slab": {"atoms": 156, "thickness_A": 24.4, "surface_cell": {"a": 7.85, "b": 12.62, "gamma": 97.5}}}, "ground_state": {"method": "r²SCAN+U", "program": "dft", "energy_above_hull_meV_per_atom": 17, "magnetic_order": "none"}, "notes_on_the_results": {"notes": ["Relaxing forms new Ir–O bonds of 1.85 Å in place of severed ones.", "It moves O atoms by up to 1.6 Å, so the values are of a face that has rearranged, and may no longer end as it was cut.", "The slab has a gap of at most 0.2 eV, because its faces have states of their own or charge passes between them. Moments or a larger reconstruction could widen the gap and lower the energy.", "The band edges in HSE06 rest on its gap for the crystal, of 1.65 eV. In our tests on eight semiconductors of Ru or Ir, HSE06's gaps were 0.3 eV wider than measured on average, and r²SCAN's were the nearer in six.", "Another cut of this face gives 1.21 J/m²."]}, "run_times": {"this_property": ["The learned potential PET-OMat, first guess at the structure, which DFT may not use (26 atoms): 10 s on 4 vCPUs (Intel Xeon).", "The learned potential PET-OMat, screening and relaxations of candidate slabs, 4 runs: from 4.7 min (at most 200 atoms, 1 face) to 19 min (at most 128 atoms, 13 faces) on 16 vCPUs, summing to 36 min.", "r²SCAN+U single point, 8 runs: from 34 s (26 atoms, 90 k-points) to 8.9 min (52 atoms, 60 k-points) on 4 vCPUs, summing to 25 min.", "r²SCAN+U single point, 5 runs: from 5 s (26 atoms, 560 k-points) to 25 s (156 atoms, 35 k-points, cell with vacuum) on one H100 GPU, summing to 56 s.", "r²SCAN+U single point, 11 runs: from 38 s (78 atoms, 6 k-points, cell with vacuum) to 12 min (156 atoms, 35 k-points, cell with vacuum) on 16 vCPUs (AMD EPYC), summing to 48 min.", "r²SCAN+U relaxation in a fixed cell, 3 runs (104 atoms, cell with vacuum): from 9 s (6 k-points, 9 steps) to 14 s (6 k-points, 16 steps) on one H100 GPU, summing to 33 s.", "r²SCAN+U relaxation in a fixed cell, 6 runs (cell with vacuum): from 2.0 min (78 atoms, 12 k-points, 8 steps) to 16 min (156 atoms, 15 k-points, 9 steps) on 16 vCPUs (AMD EPYC), summing to 37 min.", "r²SCAN+U relaxation in a fixed cell (52 atoms, 12 k-points, cell with vacuum, 8 steps): 2.4 min on 4 vCPUs (Intel Xeon 6975P-C).", "r²SCAN+U single point with band energies, 4 runs (cell with vacuum): from 79 s (78 atoms, 15 k-points, bands at 14 k-points) to 17 min (156 atoms, 35 k-points, bands at 17 k-points) on 16 vCPUs (AMD EPYC), summing to 34 min.", "r²SCAN+U single point with band energies, 2 runs (26 atoms, bands at 1 k-point): 16 s (60 k-points) and 30 s (45 k-points) on 4 vCPUs.", "HSE06 single point with band energies (26 atoms, 45 k-points, bands at 3 k-points): 50 s on 16 vCPUs (AMD EPYC).", "HSE06 single point, 4 runs (6 k-points, cell with vacuum): from 2.2 min (52 atoms) to 13 min (104 atoms) on 16 vCPUs (AMD EPYC), summing to 35 min.", "Together these used 53 vCPU-hours and 89 s of an H100.", "These runs were for 5 cuts of its faces together."]}}